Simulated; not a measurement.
{"formula": "BiZnCoO5", "space_group": "P2_1/c", "property": "orbital make-up of the electronic states", "method": {"name": "r²SCAN+U (U = 2.3 eV on Co), with Löwdin's projections of the states", "program": "our DFT code", "known_error": "In our tests on eleven compounds of Cr to Ni, VASP's U, which acts on other orbitals than our DFT code's, gave the d states 1 to 9 points more of the valence edge, in one made the lowest empty state another band's, and moved the d states' centre up by up to 0.4 eV and the anion's p down by up to 0.6 in the five where those were compared, while another choice of orbitals often changes a share by 10 to 60% of itself."}, "notes": ["Our DFT code projects the states on free atoms' orbitals, made orthogonal by Löwdin's method, and our own script averages over energy, so counts and shares are approximate.", "A shell's centre is the mean energy of the middle 80% of its filled states, over all its element's atoms, and its marks are the means around their 10% and 90% points. Its count includes its share of the bonds, so a formally empty shell has one too.", "What a shell has below the lowest energy that is counted, as in the 2s bands of N, O and F, is left out, so its count can be short.", "In our tests against measurement (in arXiv:1505.05245 and arXiv:2007.11150), r²SCAN put the d states of Zn and Cd 1.6 to 3.2 eV too high.", "Energies are from the valence-band top, and states are counted down to −12 eV, or −17 for Bi 6s and Zn 3d. A shell may have gaps between its marks, so its centre is a mean and needn't be a level. Weight in a distant band can pull a mark far out, and the centre too.", "The U lowers the filled states of the shell that it acts on and raises the empty ones, so these figures depend on its size.", "The shares of the highest filled and the lowest empty state are means over any states that are degenerate with them. Those within 0.3 eV can differ, since a flatter band nearby can outweigh that state.", "The rest of the states lies in shells that aren't named, such as most elements' outer s, or in no orbital, as between the atoms. Most metals' empty p shells aren't projected on, so their neighbours' counts and shares take in part of that weight.", "These states are calculated without spin–orbit coupling, which would split Bi 6p.", "The remaining notes are on the crystal's structure and ground state.", "In our tests on oxides, the gap in r²SCAN with a U missed measured ones by 0.5 eV on average, and was about as often too wide as too narrow.", "r²SCAN+U can choose the wrong magnetic order, or give one to a crystal that really has none."], "caution": "The crystal's structure or ground state is in some doubt; see the notes after the results.", "structure": {"cell": {"a": 5.097, "b": 10.492, "c": 8.359, "beta": 102.65}, "sites": [["Bi", "4e", 0.0368, 0.0997, 0.1574], ["Zn", "4e", 0.4824, 0.1329, 0.8517], ["Co", "4e", 0.1045, 0.6181, 0.9249], ["O", "4e", 0.113, 0.5597, 0.1326], ["O", "4e", 0.2018, 0.2177, 0.6908], ["O", "4e", 0.2244, 0.0484, 0.9628], ["O", "4e", 0.2755, 0.7188, 0.4692], ["O", "4e", 0.2996, 0.5454, 0.7825]], "relaxed_in": "r²SCAN+U (U = 2.3 eV on Co)", "starting_structure": "a calculated one from the Materials Project"}, "values": {"filled_shells": {"Bi 6s": {"electrons_per_atom": 1.0, "centre_eV": -9.19, "lower_mark_eV": -9.7, "upper_mark_eV": -5.7}, "Bi 6p": {"electrons_per_atom": 1.1, "centre_eV": -4.29, "lower_mark_eV": -6.1, "upper_mark_eV": -2.0}, "Zn 3d": {"electrons_per_atom": 9.9, "centre_eV": -4.34, "lower_mark_eV": -5.4, "upper_mark_eV": -2.1}, "Co 3d": {"electrons_per_atom": 6.8, "centre_eV": -4.43, "lower_mark_eV": -6.5, "upper_mark_eV": -1.1}, "O 2p": {"electrons_per_atom": 5.1, "centre_eV": -2.58, "lower_mark_eV": -5.7, "upper_mark_eV": -0.7}}, "shares_within_0.3_eV_of_the_valence_band_top_percent": {"O 2p": 75, "Co 3d": 16, "Zn 3d": 4, "Bi 6p": 1, "the rest": 3}, "shares_within_0.3_eV_of_the_conduction_band_bottom_percent": {"O 2p": 43, "Bi 6s": 21, "Co 3d": 10, "Zn 3d": 1, "Bi 6p": 1, "the rest": 25}, "shares_of_the_highest_filled_state_percent": {"O 2p": 77, "Co 3d": 16, "Zn 3d": 5, "the rest": 2}, "shares_of_the_lowest_empty_state_percent": {"O 2p": 40, "Bi 6s": 22, "Co 3d": 6, "Zn 3d": 1, "the rest": 32}}, "ground_state": {"method": "r²SCAN+U", "program": "our DFT code", "energy_above_hull_meV_per_atom": 152, "magnetic_order": "antiferromagnetic", "kind_of_order_is_decided_in_this_method": false}, "notes_on_the_results": {"notes": ["The remaining notes are on the crystal's structure and ground state.", "The crystal's relaxation moved far from the starting structure.", "The electrons with a U may settle in several states, and this is the lowest that a search found in this cell."]}, "run_times": {"this_property": ["Our DFT code, r²SCAN+U single point with density of states (32 atoms, 72 k-points, 462-point k-mesh for the density of states, spin-polarised): 9.0 min on 16 vCPUs (AMD EPYC)."]}}